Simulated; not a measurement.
{"formula": "Zn2(C6H10O2N3)(HPO4)(PO4)·H2O", "space_group": "P-1", "property": "a calculation that gave no result", "of": {"calculation": "a search for hops in a learned potential", "settings": {"ion": "H", "by": "interstitial", "charge": 1}}, "method": {"name": "a search for hops in a learned potential, for the crystal as relaxed in r²SCAN+rVV10", "program": "UPET 0.3.1, and the DFT code"}, "notes": ["The remaining notes are on the crystal's structure and ground state.", "The gap in r²SCAN+rVV10 is typically 20 to 30% too narrow, by our tests."], "structure": {"cell": {"a": 8.575, "b": 8.933, "c": 9.623, "alpha": 85.71, "beta": 84.21, "gamma": 74.31}, "sites": [["N", "2i", 0.0257, 0.4811, 0.2755], ["N", "2i", 0.1404, 0.664, 0.7024], ["N", "2i", 0.3654, 0.1255, 0.123], ["H", "2i", 0.0488, 0.7976, 0.8842], ["H", "2i", 0.0835, 0.5653, 0.2952], ["H", "2i", 0.161, 0.4924, 0.5532], ["H", "2i", 0.1878, 0.857, 0.0795], ["H", "2i", 0.1719, 0.3506, 0.9569], ["H", "2i", 0.2318, 0.7166, 0.66], ["H", "2i", 0.2091, 0.5092, 0.0326], ["H", "2i", 0.2511, 0.0824, 0.7923], ["H", "2i", 0.2839, 0.1127, 0.2062], ["H", "2i", 0.3387, 0.0811, 0.0353], ["H", "2i", 0.3842, 0.1657, 0.7511], ["H", "2i", 0.4015, 0.3319, 0.1841], ["H", "2i", 0.4799, 0.0573, 0.1482], ["Zn", "2i", 0.2423, 0.0147, 0.5059], ["Zn", "2i", 0.4146, 0.6153, 0.3047], ["C", "2i", 0.0394, 0.7064, 0.8208], ["C", "2i", 0.0663, 0.3851, 0.164], ["C", "2i", 0.0995, 0.5503, 0.6457], ["C", "2i", 0.1999, 0.39, 0.054], ["C", "2i", 0.3668, 0.2905, 0.0908], ["C", "2i", 0.4994, 0.7073, 0.0269], ["P", "2i", 0.0765, 0.8671, 0.2875], ["P", "2i", 0.4665, 0.2565, 0.459], ["O", "2i", 0.0737, 0.8874, 0.1229], ["O", "2i", 0.1001, 0.1155, 0.6595], ["O", "2i", 0.1483, 0.9905, 0.3365], ["O", "2i", 0.1791, 0.7012, 0.3237], ["O", "2i", 0.3469, 0.1001, 0.8276], ["O", "2i", 0.3528, 0.8158, 0.5924], ["O", "2i", 0.3634, 0.1531, 0.422], ["O", "2i", 0.3761, 0.8199, 0.0257], ["O", "2i", 0.4073, 0.4172, 0.3875], ["O", "2i", 0.4556, 0.2707, 0.6195], ["O", "2i", 0.4754, 0.4073, 0.8851]], "relaxed_in": "r²SCAN+rVV10", "starting_structure": "a measured one from the Crystallography Open Database"}, "ground_state": {"method": "r²SCAN+rVV10", "program": "dft", "energy_above_hull_meV_per_atom": 101, "magnetic_order": "none"}, "notes_on_the_results": {"notes": ["No barrier is given for interstitial H⁺, since the search in the learned potential failed to reach the saddle of a hop that may decide the barrier, and a second search, in PET-OMat, gave no sound path either. So DFT had no sound path to calculate. The search ran in the learned potential PET-MAD, in a supercell of 74 atoms that repeats every 8.6 Å, with the crystal's lattice held. The interstitial and its saddles were then relaxed again in a cell of 296 atoms (14.2 Å), whose energies are given. The potential has no notion of charge. The interstitial can rest in several forms. Form A is at (0.63, 0.03, 0.27), with 1 O at 0.99 Å and 1 H at 1.50 Å. Form B, which is 0.01 eV lower, is a pair of H atoms 1.87 Å apart that share one H11 site. Form C, which is 0.02 eV higher, is at (0.65, 0.02, 0.15), with 1 O at 0.98 Å and 1 H at 1.54 Å. Form D, which is 0.03 eV higher, is a pair of H atoms 2.17 Å apart that share one H13 site. Form E, which is 0.12 eV higher, is at (0.50, 0.50, 0.50), with 1 O at 1.06 Å. Form F, which is 0.17 eV higher, is a pair of H atoms 2.26 Å apart that share one H4 site. Form G, which is 0.14 eV higher, is a pair of H atoms 1.80 Å apart that share one H8 site. Form H, which is 0.22 eV higher, is at (0.27, 0.24, 0.84), with 1 O at 0.97 Å and 2 H at 1.55 to 1.78 Å. Form L, which is 0.32 eV higher, is at (0.24, 0.25, 0.41), with 1 O at 0.97 Å and 1 P at 2.16 Å. Form I is 0.25 eV higher, J is 0.50 eV higher, K is 0.30 eV higher, M is 0.33 eV higher, N is 0.32 eV higher, O is 0.54 eV higher and P is 0.31 eV higher. Energies are counted from the interstitial's lowest form. The interstitial's lowest hops are one from form B to form A, of 0.78 Å, with its saddle at 0.07 eV; one from form A to form G, of 0.92 Å, at 0.23 eV; one from form C to form G, in which 2 atoms move together, by 0.92 and 0.91 Å, at 0.23 eV; one from form G to form H, in which 2 atoms move together, by 1.93 and 1.19 Å, at 0.35 eV; one from form D to form H, in which 3 atoms move, but not in step, by 1.60, 1.17 and 1.09 Å, at 0.35 eV. Of 160 candidate hops, 54 were followed to a saddle. The search dropped 6 of the 160 beforehand, for lying over about 5 eV halfway or for sliding to another resting place. As the potential relaxes them, without DFT, the hops that it followed to a saddle cross the crystal along [1 0 −1] at 0.78 eV, which is at best an upper limit. That figure doesn't count as a value. Halfway along, and roughly relaxed by the potential in the smaller cell, 3 hops whose saddles weren't reached lie at 0.43 eV, 0.95 eV and 1.02 eV. The search broke down there, so that is no result. One of their bands had its highest image at 0.69 eV when given up, which is no result either. The search was then repeated with PET-OMat as the potential. As the potential relaxes them, without DFT, the hops that it followed to a saddle cross the crystal along c at 1.08 eV, which fails a check and may be far off. That figure doesn't count as a value. Halfway along, and roughly relaxed by the potential in the smaller cell, 3 hops whose saddles weren't reached lie at 0.57 eV, 0.68 eV and 0.70 eV. The search broke down there, so that is no result. Their bands had their highest images at 1.83 eV, 8.49 eV and 2.90 eV when given up, which is no result either. Every barrier, place, length and energy here, but the perfect crystal's, comes from structures that the learned potential relaxed and DFT didn't. Fixed settings of the search for hops, unless a run says otherwise: BFGS relaxes the defect's forms to 0.015 eV/Å or for 150 steps, whichever comes first. Each hop is first relaxed halfway along, in up to 5 of the roomiest ways past the atoms in between. Only hops that may bear on a barrier, and a few more, get a band, by one of those ways. Another way gets one only if its middle lies below that band's top, so a lower way can be missed. A band starts with 5 to 9 images between its ends, and has springs of 1 eV/Å² and the improved tangent. FIRE moves it to 0.3 eV/Å or for 25 steps, and then, with its top image climbing and looser limits for the others, to 0.04 eV/Å or for 80 steps. A band that passes a resting place is split there. A top image that hasn't settled is then moved on its own, by BFGS. A hop is given up if its ends relax to other places, if over 0.12 eV/Å is left on its top image, or if an atom jumps over 2.2 Å between images. In a larger cell BFGS relaxes each form and saddle to 0.01 eV/Å or for 110 steps, with a saddle kept from moving along its unstable mode, or along its band if none is found. It counts as lost there if its fastest atom's distance to one of its 4 nearest neighbours changes by over 0.3 Å. Any band still running 120 minutes into the search is stopped, and so is any relaxation at 180 minutes. Fixed settings of the denser bands in PET-MAD: up to 12 hops that still have no saddle, and may decide the easiest path or the barrier that was asked for, get such bands from two starts, and keep the lower. Those have 7 to 35 images between their ends, whatever number the run has set, and springs of 5 eV/Å². FIRE moves them whole for up to 250 steps, and only then do their top images climb, by BFGS. They are given up 220 minutes into the search, and in this potential the search's other two limits on time are 180 minutes longer than usual. Within one search, any second potential only recalculates the energies, with no atom moved, and its figures aren't given here."]}, "run_times": {"this_calculation": ["The learned potential PET-MAD, relaxations and nudged elastic bands for an interstitial's hops, then single points of the smaller cell in PET-OMat (75 atoms, at least 54 paths, minima and saddles relaxed again with 297 atoms): 5.4 h on 16 vCPUs (Intel Xeon).", "The learned potential PET-OMat, relaxations and nudged elastic bands for an interstitial's hops, then single points of the smaller cell in PET-MAD (75 atoms, at least 56 paths, minima and saddles relaxed again with 297 atoms): 5.3 h on 16 vCPUs (AMD EPYC).", "Together these used 172 vCPU-hours."]}}